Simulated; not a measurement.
{"title": "A matched pair for the selective deposition of Mo: MoO₂Cl₂, with SiMe₂(NMe₂)₂ as the inhibitor, on oxidised Co and on HfO₂", "precursor": "MoO₂Cl₂ [dichlorodioxomolybdenum]", "inhibitor": "SiMe₂(NMe₂)₂ [bis(dimethylamino)dimethylsilane]", "co-reactant": "H₂ [hydrogen]", "series": ["Selective deposition: MoO₂Cl₂ [dichlorodioxomolybdenum], after SiMe₂(NMe₂)₂ [bis(dimethylamino)dimethylsilane], on two surfaces. The first is each member in turn, and the second is amorphous HfO₂ with 6.7 OH per nm²", "Selective deposition: MoO₂Cl₂ [dichlorodioxomolybdenum], after each inhibitor, on two surfaces. The first is wurtzite CoO(0001) with 5.7 bridging OH per nm² (a model of cobalt's native oxide), and the second is amorphous HfO₂ with 6.7 OH per nm²"], "method": "Plane-wave PAW DFT, on periodic slabs. Learned potentials quenched any glass and proposed the poses and paths, and r²SCAN+rVV10 refined the lowest, so it gives the structures, bond lengths and charges. The other functionals' energies are single points on those structures, with hybrids only where the slab has a gap. A lower pose or path may exist, and only a few sorts of first reaction were searched. On a layer those were up to three sorts at what is left of the surface, and one attack on the inhibitor.", "known_errors": "Such calculations failed our test of whether they predict a measured selectivity. A kinetic rule, which we fixed beforehand, turned their energies into a call of growth on one surface, on the other, or with no selectivity. It was right for 22 of 50 published cases (44%), where always saying “no selectivity” is right for 25. Of the 25 selective cases it got 6 and had 3 backwards, and it called 9 of the other 25 selective. Where all the functionals agreed it was right for 19 of 38. On 24 further cases it got 11, as does that same guess. This tests the slabs, the energies and that rule together, and says nothing of any one energy's accuracy. The simpler comparisons of rates that are given here weren't tested themselves, and neither they nor the methods' agreement should be read as a forecast of whether or where a film grows. Each surface is one small, ideal patch, which is taken to stay as it is. A rate is that of the most reactive site that was found, however scarce, so a face with few such sites can seem as reactive as one with many. Steps, grain boundaries, dirt, later reactions, the precursor's decomposition in the gas and the growth of nuclei are left out, so a ratio of first steps' rates isn't a film's selectivity. This method's transition states missed our check against measurements: r²SCAN+rVV10 put 18 of 19, mostly of small molecules on silicon and metals, lower against the gas than experiments do, and was off by 0.38 eV on average (76% of their mean size, or 3.7 decades in a rate at 250 °C), and rev-vdW-DF2 by 0.30 eV (59%). A second check judged r²SCAN+rVV10's mean errors by pass marks that we fixed beforehand. Its measurements are mostly of small molecules, and its desorptions mostly of weakly bound ones, near 200 K. The 55 free-energy barriers to desorption from metals were 22% off, mostly too high, which passes, but is no better than guessing one value for all (rev-vdW-DF2 was 30% off, mostly too low, and misses). Without Au and Ag r²SCAN+rVV10's error is 32%, which would miss. The 31 on bare oxides and graphite were 18% off, which passes (rev-vdW-DF2 was 29% off, and misses). The 20 prefactors of desorption were 1.5 decades off, mostly too high, which only just passes, but is no better than guessing one value for all. The 16 free-energy barriers to a first reaction on metals were 26% off, mostly too low, which misses (rev-vdW-DF2 was 26% off, mostly too low, and misses). The 14 free-energy barriers to a layer's decomposition on metals were 51% off, mostly too high, which misses, and is no better than guessing one value for all (rev-vdW-DF2 was 50% off, and misses). The worst was four times too high, in a perfect layer that left its fragments no free site, and 3 more layers gave no value. The 10 chances that a precursor reacts at a collision were 4.2 decades off, too high in 8, which misses, and is no better than guessing one value for all (rev-vdW-DF2 was 4.0 decades off, too high in 8, and misses). About half of those references are our estimates from the dose that saturates a face, whereas the calculation is for its best site. The 12 chances that H₂ or CH₄ reacts at a collision with a metal were 1.6 decades off, too high in 12, which passes (rev-vdW-DF2 was 1.0 decades off, too high in 10, and passes). The 43 full layers' densities were 27% off, which misses. On metals the outcome was right for 42 of 43 molecules that react on heating, and 18 of 27 that leave whole, which misses. Another 5 of its slowest cases hadn't ended. No rate was checked for a precursor of Mo, Ru or Hf, on a native oxide, or for any precursor on a layer. On the cobalt oxide, rev-vdW-DF2 and optB88-vdW nearly close the slab's gap (to 0.1 and 0.2 eV, against 0.9 in r²SCAN+rVV10 and 2.6 in HSE06-D3(BJ)), so their values there deserve less trust. For two layers' loss by heat they put the products 0.4 to 1.1 eV (18 to 36%) below r²SCAN+rVV10's, where HSE06-D3(BJ) put them 0.3 eV above.", "definitions": "Energies are electronic ones, in eV, with no zero-point term. A binding energy, a top and a reaction energy count from the surface and the molecule apart, and are negative where they lie lower. A reaction's top is its highest saddle, or what stands in for one, and its products may lie higher still. Its barrier is that top above the whole molecule's bound state, as it's given. No barrier was searched between that state and the gas or a path's start, so the desorption barrier is taken as the binding's size. A reaction's values are those of the site where its path was followed, and its product may lie lower at another. A table of the fastest reaction's rates takes each method's own fastest at each temperature. But on a layer each reaction's way in from the gas was followed too, and gives the top where it's the harder step. A layer's loss counts from the intact layer, with any co-reactant apart. It's that of one of the better-held molecules, so a weaker one may go sooner, and the last ones later. A method that has no value for it is given r²SCAN+rVV10's in the fates. Those and the uptakes are a freshly dosed layer's, before any co-reactant. A star marks what is bound to the surface, and ·H a molecule or ligand that has taken up a hydrogen.", "rates": {"about": "Rates are by transition-state theory, from each named method's energies on r²SCAN+rVV10's structures, with a value for each temperature. The spread is the range of the methods' logarithms. rev-vdW-DF2 and optB88-vdW are close kin, so their agreement shows little. Gases are ideal, with their translation, rigid rotation, symmetry number and spin. Calculated vibrations are r²SCAN+rVV10's harmonic ones, of the whole molecule and of the surface's light atoms that it engages. A small imaginary one counts as real, and any under 50 cm⁻¹ is raised to that. Vibrations from the clean face are r²SCAN+rVV10's harmonic ones for the same sort of state without the inhibitor, so they leave out any entropy that crowding takes. Estimated vibrations come from a rule of ours, which turns a gas's rigid motions into soft vibrations and is fitted to calculated ones, so their prefactors are only typical ones. On 919 calculated states, most of them outside that fit, it misses the free energy's thermal part by 12% on average (about 13-fold in a rate at 280 °C), and by far more with bulky ligands, so it's shifted to match a like calculated state where there is one. Every site is taken to cover 0.2 nm², to match the calculated one, to ignore its neighbours and to trap each molecule that strikes it while it's empty. Desorption follows from that by detailed balance. “At once” marks a constant over kT/h, about 10¹³ s⁻¹, where this theory fails and no spread is given. A reaction's rate is how fast an unreacted site is converted for good, if that were its only reaction. A product can fall back until its by-product leaves, or until a further step uses it up, which is assumed to take a second. Only the time that a site spends unreacted is counted, so a rate can exceed that step's. A layer's group that leaves as a molecule counts as lost only once it's in the gas. The rate includes the wait for a molecule, so it can't exceed the collisions, and methods that all reach that limit may still differ on the barrier. Tunnelling, other conformers and a weakly bound molecule's free gliding are left out, so the spread isn't the whole error. These are single steps on an ideal face, and not rates of growth.", "celsius": [250, 400, 550], "pressures_Pa": {"precursor": 10, "inhibitor": 100, "co-reactant": 100}}, "surfaces": {"oxidised Co": {"is": "wurtzite CoO(0001) with 5.7 bridging OH per nm² (a model of cobalt's native oxide)", "note": "A real native oxide is disordered, has the metal beneath it, and is closer to Co(OH)₂ and rock-salt CoO, whose Co has six bonds. Wurtzite stands in for those because a rock-salt slab had several orbital states within about 0.1 eV, between which repeated runs differed. No Hubbard U is applied to Co.", "slab's_band_edges_from_the_vacuum_eV": {"r²SCAN+rVV10": {"highest_filled": -4.19, "lowest_empty": -3.25}, "HSE06-D3(BJ)": {"highest_filled": -5.26, "lowest_empty": -2.65}}}, "HfO₂": {"is": "amorphous HfO₂ with 6.7 OH per nm²", "note": "This is one patch of 1.2 nm² of one glass, whose sites differ from each other and from other patches'.", "slab's_band_edges_from_the_vacuum_eV": {"r²SCAN+rVV10": {"highest_filled": -5.69, "lowest_empty": -1.4}, "HSE06-D3(BJ)": {"highest_filled": -6.39, "lowest_empty": -1.07}}}}, "precursor_on_the_clean_surfaces": {"oxidised Co": {"cell": "1.40 nm², 120 atoms before the gas, 1×1 k-points and 540 eV", "doubts": ["Some of these results are doubtful; see the notes after them."], "whole_molecule": {"held_by": "1 bond between its Mo and the face's O, 1 bond between its O and the face's Co, 1 bond between its Cl and the face's Co and 1 hydrogen bond between its O and the face's H", "shortest_distances_Å": {"its Mo to the face's O": 1.79, "its O to the face's Co": 1.95, "its Cl to the face's Co": 2.32}, "its_most_stretched_bond": "Mo–Cl, by 17%", "bader_charge_of_the_bound_molecule_e": -0.59, "binding_energy_eV": {"r²SCAN+rVV10": -3.09, "rev-vdW-DF2": -2.64, "optB88-vdW": -2.84, "HSE06-D3(BJ)": -3.09, "spread": "0.45 eV (15%)"}, "vibrations": "calculated", "desorption": {"log10_prefactor_per_second_at_400_C": 17.4, "log10_rate_constant_per_second": {"r²SCAN+rVV10": [-11.1, -4.7, -0.7], "rev-vdW-DF2": [-6.7, -1.3, 2.1], "optB88-vdW": [-8.7, -2.9, 0.8], "HSE06-D3(BJ)": [-11.1, -4.7, -0.7], "spread": [4.4, 3.4, 2.8]}}}, "fastest_reaction_by_r²SCAN+rVV10_at_400_C": {"equation": "O–H* + MoO₂Cl₂ → O–MoO₂Cl* + HCl", "doubts": ["Some of these results are doubtful; see the notes after them."], "sort": "exchange of its Cl with the face's O–H", "lengths_at_its_top_Å": {"O–H, parting": 1.01, "H–Cl, forming": 1.84, "Mo–O, forming": 2.09}, "reaction_energy_with_the_by_product_in_the_gas_eV": {"r²SCAN+rVV10": -1.49, "rev-vdW-DF2": -1.23, "optB88-vdW": -1.36, "HSE06-D3(BJ)": -1.5, "spread": "0.27 eV (18%)"}, "the_same_with_the_product_settled_to_a_lower_form_which_the_rates_do_not_use_eV": {"r²SCAN+rVV10": -1.61, "rev-vdW-DF2": -1.3, "optB88-vdW": -1.44, "HSE06-D3(BJ)": -1.61, "spread": "0.31 eV (19%)"}, "vibrations": "calculated", "log10_prefactor_per_second_at_400_C": 12.1, "notes_on_the_results": {"doubts": ["Another proposed path, which might be lower, came to nothing in DFT."]}}, "other_reactions": [{"equation": "MoO₂Cl₂ → MoO₂Cl* + Cl* (one of its paths)", "no_result": "DFT followed it, but its top, its product or its rate was unsound, so its values are left out. As calculated it wasn't clearly faster than those that are given, though it might be."}, {"equation": "MoO₂Cl₂ → MoO₂Cl* + Cl* (one of its paths)", "r²SCAN+rVV10": {"reaction_energy_eV": -3.1}, "notes_on_the_results": {"doubts": ["At 400 °C its product mostly falls back."]}}], "notes_on_the_results": {"doubts": ["The face has rearranged under the bound molecule, in that 2 of its Co–O and 1 of its O–H bonds parted. The binding includes that, and no barrier to it was searched for."]}}, "HfO₂": {"doubts": ["Some of these results are doubtful; see the notes after them."], "whole_molecule": {"held_by": "2 bonds between its Mo and the face's O, 1 bond between its O and the face's Hf, 1 hydrogen bond between its Cl and the face's H and 1 hydrogen bond between its O and the face's H", "shortest_distances_Å": {"its Mo to the face's O": 2.07, "its O to the face's Hf": 2.21, "its Cl to the face's H": 2.14}, "its_most_stretched_bond": "Mo–Cl, by 9%", "bader_charge_of_the_bound_molecule_e": -0.22, "binding_energy_eV": {"r²SCAN+rVV10": -1.92, "rev-vdW-DF2": -1.5, "optB88-vdW": -1.7, "HSE06-D3(BJ)": -1.88, "ωB97M-V": -1.86, "spread": "0.42 eV (22%)"}, "vibrations": "calculated", "desorption": {"log10_prefactor_per_second_at_400_C": 18.1, "log10_rate_constant_per_second": {"r²SCAN+rVV10": [0.8, 4.7, 7.1], "rev-vdW-DF2": [4.8, 7.8, 9.7], "optB88-vdW": [3.0, 6.4, 8.5], "HSE06-D3(BJ)": [1.3, 5.0, 7.4], "ωB97M-V": [1.4, 5.1, 7.5], "spread": [4.0, 3.1, 2.6]}}}, "fastest_reaction_by_r²SCAN+rVV10_at_400_C": {"equation": "O–H* + MoO₂Cl₂ → O–MoO₂Cl* + HCl", "doubts": ["Some of these results are doubtful; see the notes after them."], "sort": "exchange of its Cl with the face's O–H", "lengths_at_its_top_Å": {"O–H, parting": 1.37, "H–Cl, forming": 1.44, "Mo–O, forming": 1.89}, "reaction_energy_with_the_by_product_in_the_gas_eV": {"r²SCAN+rVV10": -1.02, "rev-vdW-DF2": -0.77, "optB88-vdW": -0.89, "HSE06-D3(BJ)": -1.1, "ωB97M-V": -1.01, "spread": "0.33 eV (32%)"}, "the_same_with_the_product_settled_to_a_lower_form_which_the_rates_do_not_use_eV": {"r²SCAN+rVV10": -1.22, "rev-vdW-DF2": -0.93, "optB88-vdW": -1.05, "HSE06-D3(BJ)": -1.31, "ωB97M-V": -1.21, "spread": "0.38 eV (31%)"}, "desorption_barrier_of_the_by_product_eV": {"r²SCAN+rVV10": 0.36, "rev-vdW-DF2": 0.33, "optB88-vdW": 0.36, "HSE06-D3(BJ)": 0.38, "ωB97M-V": 0.28, "spread": "0.10 eV (28%)"}, "vibrations": "calculated", "log10_prefactor_per_second_at_400_C": 12.4, "notes_on_the_results": {"doubts": ["An approximate top stands in for its transition state, so its rate is rough.", "Its top is a saddle that a separate search of ours found, and wasn't converged again here."]}}, "other_reactions": [{"equation": "MoO₂Cl₂ → MoO₂Cl* + Cl*", "doubts": ["Some of these results are doubtful; see the notes after them."], "r²SCAN+rVV10": {"reaction_energy_eV": -1.87}, "notes_on_the_results": {"doubts": ["At 400 °C its product mostly falls back.", "One of its bonds parts where no saddle was located, so its saddle is that of another stage.", "Its saddle is very loose, or another motion's."]}}, {"equation": "O–H* + MoO₂Cl₂ → O–MoOCl₂(OH)*", "doubts": ["Some of these results are doubtful; see the notes after them."], "r²SCAN+rVV10": {"reaction_energy_eV": -1.96}, "notes_on_the_results": {"doubts": ["At 400 °C its product mostly falls back.", "Its reaction energy is that of a lower form of the product, to which no way was calculated."]}}], "notes_on_the_results": {"doubts": ["D3's coefficients for Mo switch near these structures, by a step of about 0.09 eV for each such atom, so HSE06-D3(BJ)'s values are less sure."]}}}, "inhibitor_on_the_clean_surfaces": {"oxidised Co": {"cell": "1.40 nm², 120 atoms before the gas, 1×1 k-points and 540 eV", "doubts": ["Some of these results are doubtful; see the notes after them."], "whole_molecule": {"held_by": "1 bond between its Si and the face's O and 2 bonds between its N and the face's Co", "shortest_distances_Å": {"its Si to the face's O": 1.84, "its N to the face's Co": 2.09}, "its_most_stretched_bond": "Si–N, by 9%", "bader_charge_of_the_bound_molecule_e": 0.16, "binding_energy_eV": {"r²SCAN+rVV10": -1.12, "rev-vdW-DF2": -0.71, "optB88-vdW": -0.97, "HSE06-D3(BJ)": -0.97, "spread": "0.41 eV (37%)"}, "vibrations": "calculated", "desorption": {"log10_rate_constant_per_second": {"r²SCAN+rVV10": [12.2, "at once", "at once"], "rev-vdW-DF2": ["at once", "at once", "at once"], "optB88-vdW": ["at once", "at once", "at once"], "HSE06-D3(BJ)": ["at once", "at once", "at once"]}}}, "fastest_reaction_by_r²SCAN+rVV10_at_400_C": {"equation": "O–H* + SiMe₂(NMe₂)₂ → O–SiMe₂(NMe₂)* + HNMe₂", "doubts": ["Some of these results are doubtful; see the notes after them."], "sort": "exchange of its NMe₂ with the face's O–H", "lengths_at_its_top_Å": {"O–H, parting": 1.78, "H–N, forming": 1.05, "Si–O, forming": 2.5}, "reaction_energy_with_the_by_product_in_the_gas_eV": {"r²SCAN+rVV10": -1.21, "rev-vdW-DF2": -1.04, "optB88-vdW": -1.21, "HSE06-D3(BJ)": -1.22, "spread": "0.18 eV (15%)"}, "vibrations": "calculated and estimated", "log10_prefactor_per_second_at_400_C": 14.9, "notes_on_the_results": {"doubts": ["Another proposed path, which might be lower, came to nothing in DFT.", "A path with a saddle 0.90 eV lower was passed over, for its poorer product or its other stages."]}}, "other_reactions": [{"equation": "SiMe₂(NMe₂)₂ → SiMe₂(NMe₂)* + NMe₂*", "r²SCAN+rVV10": {"reaction_energy_eV": -1.38}, "notes_on_the_results": {"doubts": ["At 400 °C its product mostly falls back."]}}], "notes_on_the_results": {"doubts": ["The face has rearranged under the bound molecule, in that 2 of its Co–O bonds parted. The binding includes that, and no barrier to it was searched for."]}}, "HfO₂": {"whole_molecule": {"held_by": "1 bond between its N and the face's Hf", "shortest_distances_Å": {"its N to the face's Hf": 2.64}, "its_most_stretched_bond": "Si–N, by 5%", "bader_charge_of_the_bound_molecule_e": 0.03, "binding_energy_eV": {"r²SCAN+rVV10": -1.23, "rev-vdW-DF2": -0.95, "optB88-vdW": -1.27, "HSE06-D3(BJ)": -1.35, "ωB97M-V": -1.39, "spread": "0.44 eV (36%)"}, "vibrations": "calculated", "desorption": {"log10_prefactor_per_second_at_400_C": 19.6, "log10_rate_constant_per_second": {"r²SCAN+rVV10": [9.3, 11.6, 13.1], "rev-vdW-DF2": [12.0, "at once", "at once"], "optB88-vdW": [9.0, 11.4, 12.9], "HSE06-D3(BJ)": [8.1, 10.7, 12.3], "ωB97M-V": [7.8, 10.5, 12.1], "spread": [4.2, null, null]}}}, "fastest_reaction_by_r²SCAN+rVV10_at_400_C": {"equation": "O–H* + SiMe₂(NMe₂)₂ → O–SiMe₂(NMe₂)* + HNMe₂", "sort": "exchange of its NMe₂ with the face's O–H", "lengths_at_its_top_Å": {"O–H, parting": 1.02, "H–N, forming": 1.61, "Si–O, forming": 2.42}, "reaction_energy_with_the_by_product_in_the_gas_eV": {"r²SCAN+rVV10": -1.39, "rev-vdW-DF2": -1.27, "optB88-vdW": -1.4, "HSE06-D3(BJ)": -1.47, "ωB97M-V": -1.35, "spread": "0.20 eV (14%)"}, "vibrations": "calculated", "log10_prefactor_per_second_at_400_C": 10.9}, "other_reactions": [{"equation": "SiMe₂(NMe₂)₂ → SiMe₂(NMe₂)* + NMe₂*", "doubts": ["Some of these results are doubtful; see the notes after them."], "r²SCAN+rVV10": {"reaction_energy_eV": -0.83}, "notes_on_the_results": {"doubts": ["At 400 °C its product mostly falls back.", "Its reaction energy is that of a lower form of the product, to which no way was calculated."]}}]}}, "inhibitor_layers": {"oxidised Co": {"form": "a layer of SiC₄H₁₂N from SiMe₂(NMe₂)₂, held by Si–O bonds, in place of some of the face's H (SiMe₂(NMe₂)₂ + H* → SiC₄H₁₂N* + C₂H₇N)", "molecules_in_the_cell": 4, "molecules_per_nm2": 2.8, "height_Å": 4.4, "bonds_to_the_face": {"Si–O": {"for_each_molecule": 1.0, "mean_Å": 1.62}}, "hydrogen_bonds": {"the face's O–H to its N": {"for_each_molecule": 1.0, "mean_Å": 1.97}}, "share_of_the_face_hidden_from_above": 0.99, "widest_opening_from_above_Å": 0.4, "widest_opening_with_one_missing_Å": 3.9, "face's_protons_left_in_the_cell": {"O–H": 4}, "energy_of_adding_the_first_eV": {"r²SCAN+rVV10": -1.21, "rev-vdW-DF2": -1.02, "optB88-vdW": -1.2, "HSE06-D3(BJ)": -1.22, "spread": "0.20 eV (17%)"}, "loss_by_heat": {"equation": "C₄H₁₂NOSi* + H* → C₄H₁₃NOSi", "doubts": ["Some of these results are doubtful; see the notes after them."], "reaction_energy_with_the_by_product_in_the_gas_eV": {"r²SCAN+rVV10": 2.45, "rev-vdW-DF2": 1.44, "optB88-vdW": 1.91, "HSE06-D3(BJ)": 2.67, "spread": "1.23 eV (50%)"}, "vibrations": "calculated", "log10_rate_per_molecule_per_second": {"r²SCAN+rVV10": [-3.1, 0.8, 3.3], "rev-vdW-DF2": [2.4, 5.1, 6.7], "optB88-vdW": [1.5, 4.4, 6.2], "HSE06-D3(BJ)": [-5.4, -0.9, 1.8], "spread": [7.8, 6.0, 4.9]}, "notes_on_the_results": {"doubts": ["Its saddle is very loose, or another motion's."]}}, "loss_by_H₂": {"equation": "C₄H₁₂NOSi* + H₂ → C₄H₁₃NOSi + H*", "reaction_energy_with_the_by_product_in_the_gas_eV": {"r²SCAN+rVV10": 1.69, "rev-vdW-DF2": 0.94, "optB88-vdW": 1.39, "HSE06-D3(BJ)": 1.73, "spread": "0.79 eV (47%)"}, "vibrations": "calculated", "log10_rate_per_molecule_per_second": {"r²SCAN+rVV10": [-5.6, -2.1, -0.7], "rev-vdW-DF2": [-1.7, -0.4, 0.3], "optB88-vdW": [-2.9, -1.0, -0.1], "HSE06-D3(BJ)": [-6.0, -2.4, -0.9], "spread": [4.3, 2.0, 1.2]}}, "notes_on_the_results": {"doubts": ["The direct exchange is slow. This form is taken to come instead from the faster scission of the Si–N bond, whose amide then takes a proton of the face's and leaves as the amine, by steps whose barriers weren't calculated."]}}, "HfO₂": {"form": "a layer of SiC₄H₁₂N from SiMe₂(NMe₂)₂, held by Si–O bonds, in place of some of the face's H (SiMe₂(NMe₂)₂ + H* → SiC₄H₁₂N* + C₂H₇N)", "molecules_in_the_cell": 2, "molecules_per_nm2": 1.7, "height_Å": 3.8, "bonds_to_the_face": {"Si–O": {"for_each_molecule": 1.0, "mean_Å": 1.63}}, "hydrogen_bonds": {"the face's O–H to its N": {"for_each_molecule": 1.0, "mean_Å": 1.73}}, "share_of_the_face_hidden_from_above": 0.65, "widest_opening_from_above_Å": 3.9, "widest_opening_with_one_missing_Å": 8.4, "face's_protons_left_in_the_cell": {"O–H": 6}, "energy_of_adding_the_first_eV": {"r²SCAN+rVV10": -1.39, "rev-vdW-DF2": -1.26, "optB88-vdW": -1.4, "HSE06-D3(BJ)": -1.47, "ωB97M-V": -1.35, "spread": "0.21 eV (15%)"}, "loss_by_heat": {"equation": "C₄H₁₂NOSi* + H* → C₄H₁₃NOSi", "note": "In r²SCAN+rVV10 its top is crossed far faster than this, and the rate is set by the escape of what leaves.", "reaction_energy_with_the_by_product_adsorbed_eV": {"r²SCAN+rVV10": 0.96, "rev-vdW-DF2": 1.02, "optB88-vdW": 0.99, "HSE06-D3(BJ)": 0.99, "ωB97M-V": 0.86, "spread": "0.16 eV (17%)"}, "reaction_energy_with_the_by_product_in_the_gas_eV": {"r²SCAN+rVV10": 2.64, "rev-vdW-DF2": 2.44, "optB88-vdW": 2.71, "HSE06-D3(BJ)": 2.67, "ωB97M-V": 2.68, "spread": "0.27 eV (10%)"}, "vibrations": "calculated", "log10_rate_per_molecule_per_second": {"r²SCAN+rVV10": [-5.6, -0.2, 3.3], "rev-vdW-DF2": [-3.6, 1.4, 4.4], "optB88-vdW": [-6.2, -0.6, 2.9], "HSE06-D3(BJ)": [-5.9, -0.3, 3.1], "ωB97M-V": [-6.0, -0.4, 3.1], "spread": [2.6, 2.0, 1.5]}}, "loss_by_H₂": {"equation": "C₄H₁₂NOSi* + H₂ → C₄H₁₃NOSi + H*", "reaction_energy_with_the_by_product_in_the_gas_eV": {"r²SCAN+rVV10": 2.49, "rev-vdW-DF2": 2.38, "optB88-vdW": 2.64, "HSE06-D3(BJ)": 2.46, "ωB97M-V": 2.4, "spread": "0.26 eV (10%)"}, "vibrations": "calculated", "log10_rate_per_molecule_per_second": {"r²SCAN+rVV10": [-14.7, -9.4, -6.4], "rev-vdW-DF2": [-13.7, -8.7, -6.2], "optB88-vdW": [-16.2, -10.5, -7.0], "HSE06-D3(BJ)": [-14.4, -9.1, -6.0], "ωB97M-V": [-13.8, -8.9, -6.4], "spread": [2.5, 1.8, 1.0]}}}}, "precursor_on_a_full_layer": {"oxidised Co": {"note": "These take the layer as given, though r²SCAN+rVV10 doesn't show it to stay at 400 or 550 °C.", "cell": "1.40 nm², with 188 atoms in the slab and its layer, 1×1 k-points and a cutoff of 540 eV", "whole_molecule": {"held_by": "no bond or hydrogen bond, going by distances", "shortest_distances_Å": {"its O to an inhibitor's H": 2.32}, "height_of_its_Mo_above_the_undisturbed_layer's_highest_heavy_atom_Å": 2.3, "bader_charge_of_the_bound_molecule_e": -0.38, "binding_energy_eV": {"r²SCAN+rVV10": -0.62, "rev-vdW-DF2": -0.59, "optB88-vdW": -0.73, "HSE06-D3(BJ)": -0.29, "spread": "0.44 eV (71%)"}, "vibrations": "estimated", "desorption": {"log10_prefactor_per_second_at_400_C": 16.1, "log10_rate_constant_per_second": {"r²SCAN+rVV10": [11.6, 12.6, 13.2], "rev-vdW-DF2": [11.8, 12.8, "at once"], "optB88-vdW": [10.5, 11.8, 12.5], "HSE06-D3(BJ)": ["at once", "at once", "at once"]}}}, "fastest_reaction_by_r²SCAN+rVV10_at_400_C": {"equation": "O–[C₄H₁₂NSi]* + MoO₂Cl₂ → O–MoOCl₂(O[C₄H₁₂NSi])*, where the inhibitor's group is in square brackets, and the product has changes beyond this equation (1 Cl parted from the Mo)", "doubts": ["Its way in between the inhibitors wasn't followed all the way from the gas, and may have a higher point.", "Some of these results are doubtful; see the notes after them."], "sort": "an attack across the Si–O bond that anchors the inhibitor", "lengths_at_its_top_Å": {"Si–O, parting": 2.04, "Si–O, forming": 1.82, "Mo–O, forming": 2.0}, "vibrations": "estimated", "log10_prefactor_per_second_at_400_C": 11.6, "notes_on_the_results": {"doubts": ["By r²SCAN+rVV10 at 400 °C its product mostly falls back, so its rate rests on the assumed further step, and would be higher if that is quicker.", "Its saddle wasn't followed down to the reactants and the products.", "Its saddle is so flat that the precursor's and the reacting atoms' vibrations show no unstable mode, so it may be only a shoulder.", "Other bonds changed too, or an inhibitor was pushed up, and the energies include that."]}}}, "HfO₂": {"note": "These take the layer as given, though r²SCAN+rVV10 doesn't show it to stay at 550 °C.", "doubts": ["Some of these results are doubtful; see the notes after them."], "not_searched": ["The clean face's reaction O–H* + MoO₂Cl₂ → O–MoOCl₂(OH)* wasn't searched here."], "whole_molecule": {"held_by": "bonding of its Mo to the face's O, bonding of its O to the face's Hf and bonding of its Cl to the face's Hf", "shortest_distances_Å": {"its Mo to the face's O": 2.05, "its O to the face's Hf": 2.22}, "height_of_its_Mo_above_the_undisturbed_layer's_highest_heavy_atom_Å": -3.1, "bader_charge_of_the_bound_molecule_e": -0.25, "binding_energy_eV": {"r²SCAN+rVV10": -1.68, "rev-vdW-DF2": -1.36, "optB88-vdW": -1.65, "HSE06-D3(BJ)": -1.73, "spread": "0.37 eV (22%)"}, "vibrations": "estimated", "desorption": {"log10_prefactor_per_second_at_400_C": 18.8, "log10_rate_constant_per_second": {"r²SCAN+rVV10": [2.7, 6.3, 8.6], "rev-vdW-DF2": [5.8, 8.7, 10.6], "optB88-vdW": [3.0, 6.6, 8.8], "HSE06-D3(BJ)": [2.2, 6.0, 8.3], "spread": [3.6, 2.7, 2.3]}}}, "other_reactions": [{"equation": "MoO₂Cl₂ → MoO₂Cl* + Cl*", "doubts": ["Some of these results are doubtful; see the notes after them."], "notes_on_the_results": {"doubts": ["Its top is a constrained structure, and no saddle.", "At 400 °C its product mostly falls back.", "No top was located before its product, and none is given. A constrained structure beyond that product stands in for one in its rates, which would be about the same without it.", "Other bonds changed too, or an inhibitor was pushed up, and the energies include that."]}}, {"equation": "O–[C₄H₁₂NSi]* + MoO₂Cl₂ → O–MoOCl₂(O[C₄H₁₂NSi])*, where the inhibitor's group is in square brackets", "doubts": ["Some of these results are doubtful; see the notes after them."], "notes_on_the_results": {"doubts": ["Its saddle wasn't followed down to the reactants and the products."]}}], "notes_on_the_results": {"doubts": ["Other bonds changed too, or an inhibitor was pushed up, and the energies include that.", "D3's coefficients for Mo switch near these structures, by a step of about 0.13 eV for each such atom, so HSE06-D3(BJ)'s values are less sure."]}}}, "precursor_on_a_layer_with_one_molecule_missing": {"oxidised Co": {"note": "These take the layer as given, though r²SCAN+rVV10 doesn't show it to stay at 400 or 550 °C.", "cell": "1.40 nm², with 171 atoms in the slab and its layer, 1×1 k-points and a cutoff of 540 eV", "whole_molecule": "No adsorbed state in which it stays whole is given.", "fastest_reaction_by_r²SCAN+rVV10_at_400_C": {"equation": "O–H* + MoO₂Cl₂ → O–MoO₂Cl* + HCl", "doubts": ["Some of these results are doubtful; see the notes after them."], "sort": "exchange of its Cl with the face's O–H", "lengths_at_its_top_Å": {"O–H, parting": 1.02, "H–Cl, forming": 1.86, "Mo–O, forming": 1.96}, "reaction_energy_with_the_by_product_in_the_gas_eV": {"r²SCAN+rVV10": -1.96, "rev-vdW-DF2": -1.79, "optB88-vdW": -1.94, "HSE06-D3(BJ)": -2.0, "spread": "0.21 eV (11%)"}, "vibrations": "from the clean face", "notes_on_the_results": {"doubts": ["Its saddle wasn't followed down to the reactants and the products.", "In DFT its products didn't keep the equation's bonds while they lay together on the surface, so only their energy apart is given.", "Other bonds changed too, or an inhibitor was pushed up, and the energies include that."]}}, "other_reactions": [{"equation": "MoO₂Cl₂ → MoO₂Cl* + Cl*", "doubts": ["Some of these results are doubtful; see the notes after them."], "notes_on_the_results": {"doubts": ["Its saddle wasn't followed down to the reactants and the products.", "Other bonds changed too, or an inhibitor was pushed up, and the energies include that."]}}], "notes_on_the_results": {"doubts": ["No sound bound state of the whole precursor was found."]}}, "HfO₂": {"note": "These take the layer as given, though r²SCAN+rVV10 doesn't show it to stay at 550 °C.", "doubts": ["Some of these results are doubtful; see the notes after them."], "not_searched": ["The clean face's reaction O–H* + MoO₂Cl₂ → O–MoOCl₂(OH)* wasn't searched here."], "whole_molecule": {"held_by": "bonding of its Mo to the face's O, bonding of its O to the face's Hf and bonding of its Cl to the face's Hf", "shortest_distances_Å": {"its Mo to the face's O": 2.06, "its O to the face's Hf": 2.21}, "height_of_its_Mo_above_the_undisturbed_layer's_highest_heavy_atom_Å": -3.0, "bader_charge_of_the_bound_molecule_e": -0.25, "binding_energy_eV": {"r²SCAN+rVV10": -1.54, "rev-vdW-DF2": -1.25, "optB88-vdW": -1.5, "HSE06-D3(BJ)": -1.58, "spread": "0.33 eV (21%)"}, "vibrations": "estimated", "desorption": {"log10_prefactor_per_second_at_400_C": 18.8, "log10_rate_constant_per_second": {"r²SCAN+rVV10": [4.1, 7.4, 9.5], "rev-vdW-DF2": [6.8, 9.5, 11.2], "optB88-vdW": [4.4, 7.7, 9.7], "HSE06-D3(BJ)": [3.7, 7.1, 9.2], "spread": [3.1, 2.4, 2.0]}}}, "other_reactions": [{"equation": "MoO₂Cl₂ → MoO₂Cl* + Cl*", "doubts": ["Some of these results are doubtful; see the notes after them."], "notes_on_the_results": {"doubts": ["Its top is a constrained structure, and no saddle.", "At 400 °C its product mostly falls back.", "No top was located before its product, and none is given. A constrained structure beyond that product stands in for one in its rates, which would be about the same without it."]}}, {"equation": "O–[C₄H₁₂NSi]* + MoO₂Cl₂ → O–MoO₂Cl* + [C₄H₁₂NSi]Cl, where the inhibitor's group is in square brackets", "r²SCAN+rVV10": {"reaction_energy_with_the_by_product_in_the_gas_eV": 0.17}}], "notes_on_the_results": {"doubts": ["Other bonds changed too, or an inhibitor was pushed up, and the energies include that.", "D3's coefficients for Mo switch near these structures, by a step of about 0.12 eV for each such atom, so HSE06-D3(BJ)'s values are less sure."]}}}, "comparison": {"about": "These are calculated steps on ideal slabs, and no forecast of whether or where a film grows, even where the methods agree. A rule that we built on such steps called 22 of 50 published cases of selective deposition rightly (44%), where always saying “no selectivity” gets 25. What follows comes from the same states as the rates above. The precursor's uptake is how often an empty site gains it for at least a second. Where the bound molecule stays that long, every collision is assumed to count, less any that a calculated saddle before that state turns back. Otherwise it's the collisions times the chance of its likeliest reaction that leaves its central atom there. It has a range where a product can fall back or carry that atom off, or where the whole molecule, if it ignored its neighbours, would fill most sites but leaves within a second, as the further step that uses that state up takes a second or no time. Where r²SCAN+rVV10 has a by-product leave within that second, its calculated exit is the further step, and gives no range. By our own criterion the inhibitor stays where a lone molecule takes the layer's form within 100 s at 100 Pa, and then can't return to the gas within a second. A form that loses an H to a metal, or an acidic one to a bare metallic nitride's N or a metal's adsorbed O (whose hop to the metal is assumed), stays instead unless it's over 0.2 eV uphill in free energy, with that H adsorbed or gone as H₂ at 0.1 Pa, and always where we lack the H's energy. The layer is then taken to be complete, unless heat removes one of its molecules, or takes one over the top of a scission on a metal (other than a β hydrogen's), within a second, which may only thin it, and the precursor then has no rate. Nor has it where a form that wouldn't last crosses such a top, or loses one of two fragments other than H, sooner than it returns to the gas. Otherwise, where no form stays the surface is taken to be clean, though a few molecules may still break there, and where only another form does, whose layer wasn't calculated, the precursor has no rate. A layer is full by our own cut-off on what a further molecule gains, and a missing molecule's site is as it was before the inhibitor came. Further bonds, cross-links and reactions of a molecule's leftover ligands are left out, and only a few sorts of loss were searched. A form that has given off a by-product is assumed not to return, though on a hydroxylated oxide it might, by taking a neighbouring OH's proton.", "the_inhibitor's_fate": {"oxidised Co": {"r²SCAN+rVV10": ["stays", "thins or decomposes", "thins or decomposes"], "rev-vdW-DF2": ["reacts too slowly to stay", "reacts too slowly to stay", "reacts too slowly to stay"], "optB88-vdW": ["thins or decomposes", "thins or decomposes", "thins or decomposes"], "HSE06-D3(BJ)": ["stays", "stays", "thins or decomposes"]}, "HfO₂": {"r²SCAN+rVV10": ["stays", "stays", "thins or decomposes"], "rev-vdW-DF2": ["stays", "thins or decomposes", "thins or decomposes"], "optB88-vdW": ["stays", "stays", "thins or decomposes"], "HSE06-D3(BJ)": ["stays", "stays", "thins or decomposes"], "ωB97M-V": ["stays", "stays", "thins or decomposes"]}}, "log10_of_the_precursor's_uptake_on_oxidised Co_over_that_on_HfO₂": {"without the inhibitor": {"r²SCAN+rVV10": [0.0, 0.0, 0.0], "rev-vdW-DF2": [0.0, 0.0, 0.1], "optB88-vdW": [0.0, 0.0, 0.0], "HSE06-D3(BJ)": [0.0, 0.0, 0.0], "spread": [0.0, 0.0, 0.1]}}, "at_400_C": {"the inhibitor": "By r²SCAN+rVV10, on oxidised Co the inhibitor thins or decomposes, and on HfO₂ it stays. On oxidised Co the layer is taken to form by a scission of Si–N and then the amine's leaving, whose barriers weren't all calculated. On oxidised Co heat removes a better-held molecule of the layer in very roughly 10^-1 s (C₄H₁₂NOSi* + H* → C₄H₁₃NOSi, +2.4 eV). What that leaves can differ from the calculated gap. On oxidised Co H₂ removes a better-held molecule of the layer in about 10^2 s (C₄H₁₂NOSi* + H₂ → C₄H₁₃NOSi + H*, +1.7 eV). What that leaves can differ from the calculated gap. On HfO₂ heat removes a better-held molecule of the layer in about 10^0 s (C₄H₁₂NOSi* + H* → C₄H₁₃NOSi, +2.6 eV). What that leaves can differ from the calculated gap. On HfO₂ one more molecule would still lower the free energy, by about 0.7 eV, so a real layer may be denser, and may block better. On HfO₂ each of its molecules keeps a reactive group on its Si, whose further reactions are left out. By rev-vdW-DF2, on oxidised Co it reacts too slowly to stay. By HSE06-D3(BJ), on oxidised Co it stays. By rev-vdW-DF2, on HfO₂ it thins or decomposes.", "without the inhibitor": "By r²SCAN+rVV10, on oxidised Co the precursor binds by 3.1 eV and stays, and is assumed to be taken up at every collision, which is an upper limit, as any barrier on its way in is left out. On oxidised Co the face has to rearrange to reach its bound state. On HfO₂ the precursor is taken up by reacting (O–H* + MoO₂Cl₂ → O–MoO₂Cl* + HCl), at very roughly 10^4 s⁻¹. On HfO₂ the top is approximate, so the rate is rough. Its calculated uptake is within tenfold on the two by all 4 methods. It's over 1 s⁻¹ on both by all 4 methods."}}}